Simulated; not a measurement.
{"formula": "C16H15N3S2", "space_group": "P-1", "property": "orbital make-up of the electronic states", "method": {"name": "r²SCAN+rVV10, with Löwdin's projections of the states", "program": "our DFT code", "known_error": "In our tests on 61 crystals, our DFT code and VASP agreed within 0.05 eV on a centre and 1 point on a share nine times in ten, but another choice of orbitals often changes a share by 10 to 60% of itself, and typically moves a centre by 0.1 eV, or by 0.3 for an early metal's d and 0.7 for a metal's p."}, "notes": ["Our DFT code projects the states on free atoms' orbitals, made orthogonal by Löwdin's method, and our own script averages over energy, so counts and shares are approximate.", "A shell's centre is the mean energy of the middle 80% of its filled states, over all its element's atoms, and its marks are the means around their 10% and 90% points. Its count includes its share of the bonds, so a formally empty shell has one too.", "Energies are from the valence-band top, and states are counted down to −12 eV. A shell may have gaps between its marks, so its centre is a mean and needn't be a level. Weight in a distant band can pull a mark far out, and the centre too.", "The shares of the highest filled and the lowest empty state are means over any states that are degenerate with them. Those within 0.3 eV can differ, since a flatter band nearby can outweigh that state.", "The rest of the states lies in shells that aren't named, such as most elements' outer s, or in no orbital, as between the atoms.", "The remaining notes are on the crystal's structure and ground state.", "In a crystal of molecules, the gap in r²SCAN+rVV10 was typically 35 to 45% narrower than by G₀W₀ in our tests."], "caution": "Some of these results are doubtful; see the notes after them.", "values": {"filled_shells": {"C 2p": {"electrons_per_atom": 2.8, "centre_eV": -5.32, "lower_mark_eV": -9.8, "upper_mark_eV": -1.7}, "H 1s": {"electrons_per_atom": 0.7, "centre_eV": -6.38, "lower_mark_eV": -10.4, "upper_mark_eV": -3.3}, "N 2p": {"electrons_per_atom": 3.4, "centre_eV": -5.16, "lower_mark_eV": -10.5, "upper_mark_eV": -1.2}, "S 3p": {"electrons_per_atom": 4.1, "centre_eV": -2.16, "lower_mark_eV": -6.2, "upper_mark_eV": -0.2}}, "shares_within_0.3_eV_of_the_valence_band_top_percent": {"S 3p": 49, "C 2p": 32, "N 2p": 18, "the rest": 2}, "shares_within_0.3_eV_of_the_conduction_band_bottom_percent": {"C 2p": 71, "N 2p": 14, "S 3p": 11, "the rest": 3}, "shares_of_the_highest_filled_state_percent": {"C 2p": 55, "N 2p": 23, "S 3p": 20, "the rest": 1}, "shares_of_the_lowest_empty_state_percent": {"C 2p": 69, "N 2p": 15, "S 3p": 13, "the rest": 3}}, "structure": {"cell": {"a": 5.263, "b": 10.16, "c": 14.437, "alpha": 75.03, "beta": 83.38, "gamma": 77.45}, "sites": [["C", "2i", -0.0045, 0.1452, 0.3945], ["C", "2i", 0.0285, 0.1175, 0.8515], ["C", "2i", 0.0411, 0.2686, 0.513], ["C", "2i", 0.1291, 0.1586, 0.4677], ["C", "2i", 0.1832, 0.6341, 0.5195], ["C", "2i", 0.1695, 0.2852, 0.5916], ["C", "2i", 0.2279, 0.7576, 0.6363], ["C", "2i", 0.2374, 0.4399, 0.1937], ["C", "2i", 0.3155, 0.6466, 0.5935], ["C", "2i", 0.2947, 0.3084, 0.1759], ["C", "2i", 0.3142, 0.6336, 0.9104], ["C", "2i", 0.3976, 0.8738, 0.8937], ["C", "2i", 0.3912, 0.2054, 0.6295], ["C", "2i", 0.3865, 0.505, 0.8887], ["C", "2i", 0.4756, 0.7305, 0.8772], ["C", "2i", 0.4944, 0.7643, 0.2956], ["H", "2i", 0.0632, 0.0582, 0.3614], ["H", "2i", 0.0591, 0.4723, 0.235], ["H", "2i", 0.0765, 0.3729, 0.6218], ["H", "2i", 0.135, 0.6591, 0.953], ["H", "2i", 0.1634, 0.2367, 0.2035], ["H", "2i", 0.2537, 0.5487, 0.4851], ["H", "2i", 0.2647, 0.7065, 0.1763], ["H", "2i", 0.3008, 0.0815, 0.4916], ["H", "2i", 0.2645, 0.4274, 0.9129], ["H", "2i", 0.3342, 0.7689, 0.6928], ["H", "2i", 0.321, 0.8728, 0.9675], ["H", "2i", 0.4125, 0.3274, 0.7309], ["H", "2i", 0.4898, 0.5713, 0.6174], ["H", "2i", 0.4422, 0.0699, 0.1241], ["H", "2i", 0.4945, 0.116, 0.6034], ["N", "2i", 0.1827, 0.8024, 0.1928], ["N", "2i", 0.2821, 0.8435, 0.2607], ["N", "2i", 0.3934, 0.5321, 0.1628], ["S", "2i", 0.1346, 0.9614, 0.8151], ["S", "2i", 0.169, 0.1651, 0.9317]], "relaxed_in": "r²SCAN+rVV10", "starting_structure": "a measured one from the Crystallography Open Database"}, "ground_state": {"method": "r²SCAN+rVV10", "program": "our DFT code", "energy_above_hull_meV_per_atom": 234, "magnetic_order": "none"}, "notes_on_the_results": {"notes": ["What a shell has below the lowest energy that is counted, as in the 2s bands of N, O and F, is left out, so its count can be short. That limit may run through a band here, so the marks and centres of H 1s and N 2p may depend on it."]}, "run_times": {"this_property": ["Our DFT code, r²SCAN+rVV10 single point with density of states (72 atoms, 45 k-points, 264-point k-mesh for the density of states): 2.5 min on 16 vCPUs (AMD EPYC)."]}}